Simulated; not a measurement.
{"formula": "Sc4RhAg2In", "space_group": "R-3m", "property": "orbital make-up of the electronic states", "method": {"name": "r²SCAN, with Löwdin's projections of the states", "program": "our DFT code", "known_error": "In our tests on 61 crystals, our DFT code and VASP agreed within 0.05 eV on a centre and 1 point on a share nine times in ten, but another choice of orbitals often changes a share by 10 to 60% of itself, and typically moves a centre by 0.1 eV, or by 0.3 for an early metal's d and 0.7 for a metal's p."}, "notes": ["Our DFT code projects the states on free atoms' orbitals, made orthogonal by Löwdin's method, and our own script averages over energy, so counts and shares are approximate.", "A shell's centre is the mean energy of the middle 80% of its filled states, over all its element's atoms, and its marks are the means around their 10% and 90% points. Its count includes its share of the bonds, so a formally empty shell has one too.", "Energies are from the Fermi level, and states are counted down to −12 eV, or −17 for Sc 3d, In 5s and In 5p. A shell may have gaps between its marks, so its centre is a mean and needn't be a level. Weight in a distant band can pull a mark far out, and the centre too.", "Densities of states are of both spins, and are converged to about 5%, except beside narrow peaks and in dips. Those at the Fermi level are averaged over about 0.1 eV, so beside a steep edge they take in its tail.", "The rest of the states lies in shells that aren't named, such as most elements' outer s, or in no orbital, as between the atoms. Most metals' empty p shells aren't projected on, so their neighbours' counts and shares take in part of that weight.", "The d shell of Sc is wide enough to take in part of the neighbours' states, so its weight in the filled states and at the Fermi level can be too high.", "These states are calculated without spin–orbit coupling, which would split In 5p."], "structure": {"cell": {"a": 4.82, "c": 23.429}, "sites": [["Sc", "6c", 0, 0, 0.1142], ["Sc", "6c", 0, 0, 0.3678], ["Rh", "3a", 0, 0, 0], ["Ag", "6c", 0, 0, 0.2426], ["In", "3b", 0, 0, 0.5]], "relaxed_in": "r²SCAN", "starting_structure": "a calculated one from the Alexandria database"}, "values": {"filled_shells": {"Sc 3d": {"electrons_per_atom": 1.8, "centre_eV": -1.94, "lower_mark_eV": -4.9, "upper_mark_eV": -0.3}, "Rh 4d": {"electrons_per_atom": 8.4, "centre_eV": -2.74, "lower_mark_eV": -3.5, "upper_mark_eV": -2.0}, "Ag 4d": {"electrons_per_atom": 9.7, "centre_eV": -5.47, "lower_mark_eV": -5.7, "upper_mark_eV": -4.8}, "In 5s": {"electrons_per_atom": 1.3, "centre_eV": -6.03, "lower_mark_eV": -7.5, "upper_mark_eV": -2.8}, "In 5p": {"electrons_per_atom": 2.9, "centre_eV": -2.33, "lower_mark_eV": -5.3, "upper_mark_eV": -0.7}}, "states_at_the_fermi_level_per_eV_per_atom": 0.65, "mean_states_per_eV_per_atom_in_ranges_from_the_fermi_level": {"−1.5 to 0 eV": 0.56, "−0.3 to 0 eV": 0.55, "0 to 0.3 eV": 0.81, "0 to 1.5 eV": 1.06}, "shares_at_the_fermi_level_percent": {"Sc 3d": 65, "In 5p": 6, "Rh 4d": 4, "Ag 4d": 3, "the rest": 23}, "states_at_the_fermi_level_per_eV_per_atom_of_its_element": {"Sc 3d": 0.84, "Rh 4d": 0.18, "Ag 4d": 0.074, "In 5s": 0.014, "In 5p": 0.3}}, "ground_state": {"method": "r²SCAN", "program": "our DFT code", "energy_above_hull_meV_per_atom": 17, "magnetic_order": "none"}, "notes_on_the_results": {"notes": ["Within 1.5 eV of the Fermi level the density of states, per eV and atom and averaged over about 0.1 eV, is highest (1.98) at +1.40 eV. Within 1.5 eV of the Fermi level it is lowest (0.33) at −0.50 eV."]}, "run_times": {"this_property": ["Our DFT code, r²SCAN single point with density of states (8 atoms, 9×9×9 k-mesh, 16×16×16 k-mesh for the density of states): 27 s on 16 vCPUs (AMD EPYC)."]}}